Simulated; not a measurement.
{"formula": "Ag2HgGeS4", "space_group": "I-42m", "property": "spin–orbit splittings at the band edges", "method": {"name": "r²SCAN with spin–orbit coupling", "program": "dft", "known_error": "In our tests on 11 semiconductors with no atom heavier than tellurium, r²SCAN's split-off energies were typically 5% under the measured ones (in Carrier and Wei, arXiv:cond-mat/0403409), while its gaps are usually too narrow, and its spin splittings have had only one test against measurement (Sakano et al., arXiv:1205.3005)."}, "notes": ["The bands, and so the gap, were made self-consistent with spin–orbit coupling, with no atom moved.", "The remaining notes are on the crystal's structure and ground state.", "r²SCAN puts Cu's and Ag's filled d levels too high, so such a compound's gap is typically 0.6 to 1.1 eV too narrow, and can close."], "caution": "Some of these results are doubtful; see the notes after them.", "structure": {"cell": {"a": 5.627, "c": 11.701}, "sites": [["Ag", "4d", 0, 0.5, 0.25], ["Hg", "2a", 0, 0, 0], ["Ge", "2b", 0, 0, 0.5], ["S", "8i", 0.2232, 0.2232, 0.3837]], "relaxed_in": "r²SCAN", "starting_structure": "a calculated one from the Alexandria database"}, "values": {"r²SCAN_gap_without_the_coupling_eV": 0.55, "r²SCAN_gap_with_the_coupling_eV": 0.52, "valence_top_at": "Γ", "conduction_bottom_at": "Γ", "valence_spin_splitting_meV": 0, "valence_spin_splitting_coefficient_α_eV_Å": 0.12, "conduction_spin_splitting_meV": 0, "conduction_spin_splitting_coefficient_α_eV_Å": 0.08}, "ground_state": {"method": "r²SCAN", "program": "dft", "energy_above_hull_meV_per_atom": 11, "magnetic_order": "none"}, "notes_on_the_results": {"notes": ["r²SCAN's gap with the coupling, 0.52 eV, is well under HSE06's with spin–orbit coupling, 1.21, which can make the spin splittings many times too large.", "Without the coupling, neither edge is a threefold level that lies clear of the other bands, so no split-off energy is given.", "Spins at the valence edge: the band's two branches lie within 1 meV of each other. Near Γ they part by 2αk, with a linear coefficient α of 0.12 eV Å across [0 0 1] and next to nothing along it. The two branches carry next to no spin.", "Spins at the conduction edge: the band's two branches lie within 1 meV of each other. Near Γ they part by 2αk, with a linear coefficient α of 0.08 eV Å across [0 0 1] and next to nothing along it. The spins turn the opposite way to k as k goes round the point, in Dresselhaus's pattern. Their component along any one axis makes up at most 50% of their squared length, with each direction of k weighted by its splitting squared. By the same measure, Rashba's pattern makes up 0%.", "The remaining notes are on the crystal's structure and ground state.", "The crystal lies 11 meV per atom above another structure of this formula, one from the Materials Project in space group Pc."]}, "run_times": {"this_property": ["r²SCAN+SOC single point with band energies (8 atoms, 75 k-points, with a search for the band edges over many further k-points): 17 s on 16 vCPUs (AMD EPYC)."]}}